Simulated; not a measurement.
{"formula": "Tl9GdTe6", "space_group": "I4/m", "property": "shifts of the vibrations at Γ with pressure", "method": {"name": "harmonic modes at Γ, from force constants by displacements in r²SCAN+rVV10, in cells with 2% less and more volume, with the shape and atoms relaxed, in the same magnetic order", "program": "The DFT code, with our own scripts for the modes and their slopes", "known_error": "We haven't tested a magnet's slopes against measurement, but in 14 insulators without moments, half of 62 measured slopes, all under 10 cm⁻¹ per GPa, were met within 0.4."}, "notes": ["A Grüneisen parameter is −d ln ν/d ln V, and a slope is that times the frequency over the bulk modulus, both at zero pressure and 0 K.", "Under 50 cm⁻¹ neither a Grüneisen parameter nor a slope counts as a value, since a small error in the forces can change them much.", "In our tests, two codes' Grüneisen parameters differed by up to 0.15 for lines above 170 cm⁻¹, and mostly by up to 0.4 for those from 90 to 150, and none under 90 was compared. For a line near 90 cm⁻¹ that pressure softens fast, they were −5.9 and −4.4.", "Polar modes are taken at their transverse frequencies.", "Wavevectors q are in the reciprocal axes of the conventional cell.", "The vibrations are calculated without spin–orbit coupling, which can shift them with such heavy atoms.", "The remaining notes are on the crystal's structure and ground state.", "Without spin–orbit coupling, a narrow gap in r²SCAN+rVV10 of a compound of Sb, Te, Hg or Tl can be too wide as well as too narrow.", "With spin–orbit coupling a gap in r²SCAN+rVV10 is usually too narrow, so it needn't be nearer the real one than the gap without.", "r²SCAN+rVV10 can choose the wrong magnetic order, or give one to a crystal that really has none."], "caution": "Some of these results are doubtful; see the notes after them.", "structure": {"cell": {"a": 8.886, "c": 13.161}, "sites": [["Tl", "2a", 0, 0, 0], ["Tl", "16i", 0.1392, 0.3456, 0.1602], ["Gd", "2b", 0, 0, 0.5], ["Te", "4e", 0, 0, 0.264], ["Te", "8h", 0.1762, 0.6502, 0]], "relaxed_in": "r²SCAN+rVV10", "starting_structure": "a calculated one from the Materials Project"}, "values": {"highest_mode_slope_cm-1_per_GPa": 6.3, "highest_mode_gruneisen_parameter": 1.7, "least_gruneisen_parameter_of_modes_from_50_cm-1": 0.9, "modes": [{"frequency_cm-1": 20, "symmetry": "Ag", "allowed_in": "Raman", "gruneisen_parameter": null, "slope_cm-1_per_GPa": null, "kinetic_energy_and_motion": "Tl 100%"}, {"frequency_cm-1": 22, "symmetry": "Bu", "allowed_in": "neither Raman nor infrared", "gruneisen_parameter": null, "slope_cm-1_per_GPa": null, "kinetic_energy_and_motion": "Tl 98%"}, {"frequency_cm-1": 24, "symmetry": "Eg", "allowed_in": "Raman", "gruneisen_parameter": null, "slope_cm-1_per_GPa": null, "kinetic_energy_and_motion": "Tl 94%"}, {"frequency_cm-1": 25, "symmetry": "Eu", "allowed_in": "infrared", "gruneisen_parameter": null, "slope_cm-1_per_GPa": null, "kinetic_energy_and_motion": "Tl 99%"}, {"frequency_cm-1": 28, "symmetry": "Bu", "allowed_in": "neither Raman nor infrared", "gruneisen_parameter": null, "slope_cm-1_per_GPa": null, "kinetic_energy_and_motion": "Tl 95%"}, {"frequency_cm-1": 33, "symmetry": "Au", "allowed_in": "infrared", "gruneisen_parameter": null, "slope_cm-1_per_GPa": null, "kinetic_energy_and_motion": "Tl 98%"}, {"frequency_cm-1": 36, "symmetry": "Au", "allowed_in": "infrared", "gruneisen_parameter": null, "slope_cm-1_per_GPa": null, "kinetic_energy_and_motion": "Tl 71%"}, {"frequency_cm-1": 37, "symmetry": "Bg", "allowed_in": "Raman", "gruneisen_parameter": null, "slope_cm-1_per_GPa": null, "kinetic_energy_and_motion": "Tl 88%"}, {"frequency_cm-1": 39, "symmetry": "Bg", "allowed_in": "Raman", "gruneisen_parameter": null, "slope_cm-1_per_GPa": null, "kinetic_energy_and_motion": "Tl 100%"}, {"frequency_cm-1": 41, "symmetry": "Eu", "allowed_in": "infrared", "gruneisen_parameter": null, "slope_cm-1_per_GPa": null, "kinetic_energy_and_motion": "Tl 72%, Te 20%"}, {"frequency_cm-1": 43, "symmetry": "Eg", "allowed_in": "Raman", "gruneisen_parameter": null, "slope_cm-1_per_GPa": null, "kinetic_energy_and_motion": "Tl 93%"}, {"frequency_cm-1": 46, "symmetry": "Au", "allowed_in": "infrared", "gruneisen_parameter": null, "slope_cm-1_per_GPa": null, "kinetic_energy_and_motion": "Tl 80%"}, {"frequency_cm-1": 47, "symmetry": "Eu", "allowed_in": "infrared", "gruneisen_parameter": null, "slope_cm-1_per_GPa": null, "kinetic_energy_and_motion": "Tl 64%, Te 27%"}, {"frequency_cm-1": 48, "symmetry": "Eg", "allowed_in": "Raman", "gruneisen_parameter": null, "slope_cm-1_per_GPa": null, "kinetic_energy_and_motion": "Tl 82%, Te 18%"}, {"frequency_cm-1": 51, "symmetry": "Eu", "allowed_in": "infrared", "gruneisen_parameter": 1.9, "slope_cm-1_per_GPa": 3.3, "kinetic_energy_and_motion": "Te 51%, Tl 47%"}, {"frequency_cm-1": 52, "symmetry": "Ag", "allowed_in": "Raman", "gruneisen_parameter": 2.1, "slope_cm-1_per_GPa": 3.7, "kinetic_energy_and_motion": "Tl 87%"}, {"frequency_cm-1": 61, "symmetry": "Bg", "allowed_in": "Raman", "gruneisen_parameter": 2.0, "slope_cm-1_per_GPa": 4.0, "kinetic_energy_and_motion": "Tl 100%"}, {"frequency_cm-1": 62, "symmetry": "Bu", "allowed_in": "neither Raman nor infrared", "gruneisen_parameter": 1.7, "slope_cm-1_per_GPa": 3.4, "kinetic_energy_and_motion": "Tl 57%, Te 43%"}, {"frequency_cm-1": 65, "symmetry": "Eg", "allowed_in": "Raman", "gruneisen_parameter": 2.3, "slope_cm-1_per_GPa": 4.9, "kinetic_energy_and_motion": "Te 92%; turns GdTe₆ groups"}, {"frequency_cm-1": 65, "symmetry": "Au", "allowed_in": "infrared", "gruneisen_parameter": 2.3, "slope_cm-1_per_GPa": 5.0, "kinetic_energy_and_motion": "Tl 59%, Te 37%"}, {"frequency_cm-1": 67, "symmetry": "Eu", "allowed_in": "infrared", "gruneisen_parameter": 1.0, "slope_cm-1_per_GPa": 2.1, "kinetic_energy_and_motion": "Te 64%, Gd 20%, Tl 15%; bends GdTe₆ groups"}, {"frequency_cm-1": 69, "symmetry": "Ag", "allowed_in": "Raman", "gruneisen_parameter": 1.7, "slope_cm-1_per_GPa": 3.9, "kinetic_energy_and_motion": "Tl 85%"}, {"frequency_cm-1": 80, "symmetry": "Au", "allowed_in": "infrared", "gruneisen_parameter": 0.9, "slope_cm-1_per_GPa": 2.4, "kinetic_energy_and_motion": "Te 67%, Tl 23%; bends GdTe₆ groups"}, {"frequency_cm-1": 81, "symmetry": "Eg", "allowed_in": "Raman", "gruneisen_parameter": 1.0, "slope_cm-1_per_GPa": 2.6, "kinetic_energy_and_motion": "Te 77%, Tl 23%"}, {"frequency_cm-1": 84, "symmetry": "Eu", "allowed_in": "infrared", "gruneisen_parameter": 1.6, "slope_cm-1_per_GPa": 4.3, "kinetic_energy_and_motion": "Te 69%, Tl 25%; bends GdTe₆ groups"}, {"frequency_cm-1": 86, "symmetry": "Bg", "allowed_in": "Raman", "gruneisen_parameter": 1.4, "slope_cm-1_per_GPa": 3.9, "kinetic_energy_and_motion": "Te 98%; stretches Gd–Te antisymmetrically"}, {"frequency_cm-1": 87, "symmetry": "Bu", "allowed_in": "neither Raman nor infrared", "gruneisen_parameter": 1.4, "slope_cm-1_per_GPa": 4.2, "kinetic_energy_and_motion": "Tl 50%, Te 50%"}, {"frequency_cm-1": 90, "symmetry": "Ag", "allowed_in": "Raman", "gruneisen_parameter": 1.6, "slope_cm-1_per_GPa": 4.9, "kinetic_energy_and_motion": "Te 96%; stretches Gd–Te antisymmetrically"}, {"frequency_cm-1": 97, "symmetry": "Ag", "allowed_in": "Raman", "gruneisen_parameter": 1.5, "slope_cm-1_per_GPa": 4.9, "kinetic_energy_and_motion": "Te 76%, Tl 24%"}, {"frequency_cm-1": 101, "symmetry": "Bg", "allowed_in": "Raman", "gruneisen_parameter": 1.1, "slope_cm-1_per_GPa": 3.8, "kinetic_energy_and_motion": "Te 90%; bends GdTe₆ groups"}, {"frequency_cm-1": 104, "symmetry": "Eu", "allowed_in": "infrared", "gruneisen_parameter": 1.1, "slope_cm-1_per_GPa": 3.9, "kinetic_energy_and_motion": "Gd 48%, Te 40%; stretches Gd–Te antisymmetrically"}, {"frequency_cm-1": 111, "symmetry": "Ag", "allowed_in": "Raman", "gruneisen_parameter": 1.1, "slope_cm-1_per_GPa": 3.9, "kinetic_energy_and_motion": "Te 99%; stretches Gd–Te symmetrically"}, {"frequency_cm-1": 113, "symmetry": "Au", "allowed_in": "infrared", "gruneisen_parameter": 1.7, "slope_cm-1_per_GPa": 6.3, "kinetic_energy_and_motion": "Gd 58%, Te 39%; stretches Gd–Te antisymmetrically"}], "bulk_modulus_GPa": 30, "percent_change_of_axes_for_1_percent_of_volume": {"a": 0.29, "c": 0.41}}, "ground_state": {"method": "r²SCAN+rVV10", "program": "dft", "energy_above_hull_meV_per_atom": 0, "magnetic_order": "ferromagnetic", "kind_of_order_is_decided_in_this_method": false}, "notes_on_the_results": {"notes": ["Its harmonic spectrum, by frozen waves, has a mode of 10i cm⁻¹ at the zone-boundary point q = (0, 0, 1), so the crystal may distort at 0 K, and all of this is for the undistorted structure.", "The remaining notes are on the crystal's structure and ground state.", "The magnetic order is undecided, since the lowest states are too close to rank with confidence. The spins lie 8.9 Å or more apart and hardly couple, so they would be paramagnetic at all but the lowest temperatures."]}, "run_times": {"this_property": ["r²SCAN+rVV10 relaxation in a fixed cell, 7 runs (16 atoms, 75 k-points, spin-polarised): from 16 s (1 step) to 51 s (5 steps) on 16 vCPUs (AMD EPYC), summing to 3.5 min.", "r²SCAN+rVV10 finite-difference Γ-point phonons with their ground state, 4 runs (16 atoms, spin-polarised): from 3.4 min (4×4×4 k-mesh) to 46 min (200 k-points) on 16 vCPUs, summing to 1.9 h.", "Together these used 32 vCPU-hours."]}}